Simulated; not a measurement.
{"formula": "MoSi2", "space_group": "P6_222", "property": "a dopant's or impurity's charge states, levels and formation energy", "of": {"defect": "interstitial Pt"}, "series": ["Guests between the atoms in MoSi2 (P6_222)", "Pt between the atoms in different crystals"], "results": {"r²SCAN": {"method": {"name": "r²SCAN supercell at one k-point, searched from several starting structures in PBEsol, corrected for its size, and set against HSE06's band edges, with the energies of the states that are stable or nearly so from a larger supercell of 162 atoms at four k-points", "program": "VASP 6.6.1 for the supercells and the alignment of the band edges, and our DFT code for the host's permittivities, gap in HSE06 and competing phases, with our own scripts for the search, the relaxations and the size correction", "known_error": "As it's run here, against 10 measured levels of interstitials (all in Si or Ge), this method was 0.08 eV off on average, or 7% of the gap (18% at worst), where guessing mid-gap is 27% off. Any that it didn't find in the gap (2) count as at its edge. That passed our mark. As it's run here, against 33 measured levels of 4d and 5d metals on a site (21 in Si or Ge), this method was 0.18 eV off on average, or 14% of the gap (35% at worst), and mostly too high, where guessing mid-gap is 26% off. Any that it didn't find in the gap (5) count as at its edge. That passed our mark. For impurities of all sorts it missed our pass mark in Ge, since it lacked over a fifth of the levels and it often mistook the change from one guest to another: 29 levels were 24% of the gap off on average, and mostly too high. The tests of the method as it's run here weren't blind: the calculation, and our rules for which values count, were refined after results on those cases had been seen, though nothing was fitted to them. Formation energies were checked only for 8 interstitial 3d metals in Si, and were 0.43 eV (16%) from measured ones on average, and mostly too low.", "formation_energies": "They are VASP's, all lowered by 0.06 eV, which is our DFT code's difference from it on single points at a charge of 0, each with its own elements. That is because VASP's PAW files here are lighter."}, "values": {"host_band_gap_in_HSE06_eV": 0.54, "stable_charges": [0], "transition_levels": [], "formation_energy_with_fermi_level_at_valence_band_top_eV": {"0": 5.0, "-2": 6.08, "-3": 6.97}, "formation_energy_with_fermi_level_in_mid_gap_eV": 5.0, "growth_for_these_energies": {"favours_the_defect": "most", "chemical_potentials_from_elements_at_0_K_eV": {"Pt": -1.04}, "in_equilibrium_with": ["solid Mo₅Si₃ from the Materials Project", "solid MoPt₂Si₃ from the Materials Project"]}}, "bader_charges": {"method": "Bader's partition of r²SCAN's density in our DFT code, on VASP's structures and spins, in units of e. They are usually much smaller than formal charges.", "doubt": "For this defect, or for many in silicon, our DFT code warned of the partition, or left some electrons in basins without a nucleus. So all these charges may be far off.", "by_the_cell's_charge": {"0": {"guest": -3.08, "nearest_neighbours": [{"element": "Si", "count": 4, "mean_charge": 0.64, "in_the_perfect_crystal": -0.09}]}}}, "second_code": {"method": "Our DFT code repeated the stable states in r²SCAN as single points on VASP's structures and spins, with its own PAW files and its own energies of the elements. It then searched each for a lower electronic state, with the spin free and the atoms held. The structures, the band edges, any change in a larger supercell and any hydrogen-like estimate are taken from the first calculation, so those aren't checked.", "formation_energy_from_the_elements_in_mid_gap": {"VASP_eV": 4.02, "dft_eV": 3.96, "difference_as_percent": -1.4}, "search_by_charge": {"0": "It found no state more than 0.05 eV lower."}}}, "HSE06": {"method": {"name": "HSE06 supercell at one k-point, with the atoms relaxed from where r²SCAN left them after a search in PBEsol, and corrected for its size, with r²SCAN's changes of energy in a larger supercell of 162 atoms at four k-points", "program": "Our DFT code, after the semilocal runs in VASP 6.6.1, with our own scripts for the search, the relaxations and the size correction", "known_error": "As it's run here, against 9 measured levels of interstitials (all in Si or Ge), this method was 0.13 eV off on average, or 12% of the gap (28% at worst), where guessing mid-gap is 26% off. Any that it didn't find in the gap (2) count as at its edge. That missed our pass mark, since it lacked over a fifth of the levels. It gave no value for 1 more. As it's run here, against 33 measured levels of 4d and 5d metals on a site (21 in Si or Ge), this method was 0.12 eV off on average, or 10% of the gap (32% at worst), and mostly too high, where guessing mid-gap is 26% off. Any that it didn't find in the gap (6) count as at its edge. That passed our mark. For impurities of all sorts it missed our pass mark in Ge, since it lacked over a fifth of the levels and it often mistook the change from one guest to another: 30 levels were 24% of the gap off on average, and mostly too high. The tests of the method as it's run here weren't blind: the calculation, and our rules for which values count, were refined after results on those cases had been seen, though nothing was fitted to them."}, "values": {"host_band_gap_eV": 0.54, "stable_charges": null, "transition_levels": [{"charges": "0/-2", "above_valence_band_eV": null, "below_conduction_band_eV": null}]}}, "DD-RSH-CAM": {"method": {"name": "DD-RSH-CAM supercell at one k-point, with the atoms relaxed from where r²SCAN left them after a search in PBEsol, and corrected for its size, with r²SCAN's changes of energy in a larger supercell of 162 atoms at four k-points", "program": "Our DFT code, after the semilocal runs in VASP 6.6.1, with our own scripts for the search, the relaxations and the size correction", "known_error": "As it's run here, against 9 measured levels of interstitials (all in Si or Ge), this method was 0.23 eV off on average, or 20% of the gap (54% at worst), and mostly too high, where guessing mid-gap is 26% off. Any that it didn't find in the gap (2) count as at its edge. That missed our pass mark, since it lacked over a fifth of the levels. It gave no value for 1 more. As it's run here, against 31 measured levels of 4d and 5d metals on a site (21 in Si or Ge), this method was 0.17 eV off on average, or 13% of the gap (32% at worst), and mostly too high, where guessing mid-gap is 25% off. Any that it didn't find in the gap (6) count as at its edge. That passed our mark. It gave no value for 2 more. For impurities of all sorts it missed our pass mark in Ge, since it lacked over a fifth of the levels and it often mistook the change from one guest to another: 30 levels were 23% of the gap off on average, and mostly too high. The tests of the method as it's run here weren't blind: the calculation, and our rules for which values count, were refined after results on those cases had been seen, though nothing was fitted to them."}, "values": {"host_band_gap_eV": 0.36, "stable_charges": [0], "transition_levels": []}}}, "formation_energy_from_the_elements_in_mid_gap": {"about": "The guest comes from its element at 0 K, and any atom that it replaces returns to its own, so no compound limits their chemical potentials. The Fermi level is in the middle of HSE06's gap, and each method has its own lowest charge there. The elements have r²SCAN's structures and magnetic orders in each method, but for weak moments and moves worth under 0.05 eV, and any change that r²SCAN found in a larger supercell is added in each. Unless it's noted otherwise, the r²SCAN and rev-vdW-DF2 values are VASP's, shifted by our DFT code's difference from it on single points in r²SCAN. The HSE06 value comes from the same code and supercells as its levels, with no dispersion forces. The rev-vdW-DF2 value comes from single points in VASP on r²SCAN's structures and spins, at each charge within 0.5 eV of the lowest in r²SCAN. HSE06's and rev-vdW-DF2's formation energies haven't been checked against measurements.", "r²SCAN": {"program": "VASP, shifted towards our DFT code", "charge": 0, "energy_eV": 3.96}, "HSE06": {"no_value": "It isn't settled in this method."}, "rev-vdW-DF2": {"program": "VASP, shifted towards our DFT code", "charge": 0, "energy_eV": 4.29}, "agreement": {"on_the_sign": "they agree", "spread_eV": 0.33, "spread_as_percent_of_the_mean_size": 8}}, "explaining_quantities": {"about": "These are for the first supercell, and the charges that came out stable, except those whose energy is only an estimate. Each functional relaxes from the last one's structure, and stops once it's predicted to gain under 8 meV more (16 in r²SCAN, after its first step), so distances may be a few hundredths of an Å off its own minimum, or still the last one's. One k-point can split bonds that should be equal, by as much as 6% for a soft centre in a narrow gap, and so a splitting of that size doesn't show a real distortion. A guest's move off its site may be false too. Orbitals are Kohn–Sham ones at the supercell's one k-point, which misses the band edges, and count from that functional's own valence-band top with no correction for the cell's charge, so they aren't transition levels. The nearest atoms needn't all be bonded.", "host_band_edges_on_r²SCAN's_structure_with_the_mean_potentials_aligned": {"r²SCAN": {"valence_band_top_eV": 0.0, "conduction_band_bottom_eV": 0.16}, "HSE06": {"valence_band_top_eV": -0.21, "conduction_band_bottom_eV": 0.32}}, "host_static_permittivity_in_r²SCAN_principal_values": [47.0, 55.0, 55.0], "r²SCAN": {"moments_and_shares": "within VASP's atomic spheres", "by_charge": {"0": {"nearest_atoms_Å": {"Si": [2.18, 2.18, 2.18, 2.18], "Mo": [2.69, 2.69, 2.69, 2.7]}, "largest_move_of_a_host_atom_Å": 0.53, "the_cell's_moment_μB": 0, "highest_filled_orbital": {"eV": -0.36, "percent_on_the_guest": 1}, "lowest_empty_orbital": {"eV": 0.44, "percent_on_the_guest": 2}}}}, "HSE06": {"moments_and_shares": "Hirshfeld's and Voronoi's, in our DFT code", "by_charge": {"0": {"is_settled": false, "nearest_atoms_Å": {"Si": [2.16, 2.17, 2.17, 2.17], "Mo": [2.68, 2.68, 2.69, 2.69]}, "largest_move_of_a_host_atom_Å": 0.51, "the_cell's_moment_μB": 0, "highest_filled_orbital": {"eV": -0.41, "percent_on_the_guest": 0}, "lowest_empty_orbital": {"eV": 0.81, "percent_on_the_guest": 1}}, "-2": {"is_settled": false, "nearest_atoms_Å": {"Si": [2.17, 2.17, 2.18, 2.2], "Mo": [2.67, 2.67, 2.69]}, "largest_move_of_a_host_atom_Å": 0.61, "the_cell's_moment_μB": 0, "highest_filled_orbital": {"eV": -0.17, "percent_on_the_guest": 0}, "lowest_empty_orbital": {"eV": 0.78, "percent_on_the_guest": 1}}}}, "DD-RSH-CAM": {"moments_and_shares": "Hirshfeld's and Voronoi's, in our DFT code", "by_charge": {"0": {"nearest_atoms_Å": {"Si": [2.17, 2.17, 2.17, 2.17], "Mo": [2.68, 2.69, 2.69, 2.69]}, "largest_move_of_a_host_atom_Å": 0.52, "the_cell's_moment_μB": 0, "highest_filled_orbital": {"eV": -0.4, "percent_on_the_guest": 0}, "lowest_empty_orbital": {"eV": 0.6, "percent_on_the_guest": 1}}}}}, "structure": {"host": {"relaxed_in": "r²SCAN", "relaxed_by": "our DFT code", "cell": {"a": 4.584, "c": 6.577}, "sites": [["Mo", "3c", 0.5, 0, 0], ["Si", "6i", 0.1639, 0.3278, 0]], "starting_structure": "a calculated one from the Materials Project"}, "defect_in_r²SCAN": {"supercell_vectors_Å": [[0.0, -7.94, -6.577], [0.0, -7.94, 6.577], [-9.168, 0.0, -6.577]], "the_16_nearest_atoms_from_the_guest_by_charge_Å": {"0": [["Si", 1.54, 0.62, -1.41], ["Si", -1.54, -0.61, -1.41], ["Si", -0.22, 1.64, 1.41], ["Si", 0.24, -1.63, 1.42], ["Mo", 1.26, -2.06, -1.18], ["Mo", 2.42, -0.07, 1.19], ["Mo", -1.27, 2.07, -1.18], ["Mo", -2.42, 0.07, 1.19], ["Si", 1.13, -0.71, -3.35], ["Si", -1.12, 0.73, -3.35], ["Si", -1.13, -3.26, -1.08], ["Si", -1.18, 0.63, 3.36], ["Si", 1.18, -0.62, 3.36], ["Si", 1.13, 3.27, -1.08], ["Si", -2.27, -2.61, 1.09], ["Si", 2.28, 2.62, 1.09]]}}}, "notes": {"on all the methods": ["Charges from +4 to −4 were calculated, in a supercell of 72 atoms whose images lie 10.3 Å apart. There, at one mean-value k-point, away from Γ, VASP relaxed 145 defect structures with PBEsol, and then, with r²SCAN, the best at each charge that the defect held. A relaxation stops, often at its first step in the second functional, once it is predicted to gain under 4 meV more in the first or 8 meV in the second (16 after its first step), and that gain is counted. One that runs out of steps may have up to 50 meV left. The size correction (after Kumagai and Oba) uses a static permittivity of 47 to 55 by axis. That permittivity may not be converged. Of the structures in PBEsol, 96 began from random places, at charges of 0, −1, −2, −3 and −4, and 13 of these came to no usable end. An earlier best structure at each such charge was also relaxed further in PBEsol, towards a tolerance of 0.2 meV. Where PBEsol left other forms near the best there, the lowest few were relaxed in r²SCAN too. Last, three in PBEsol began from the best structure of a nearby charge. That stage, with its finds carried to nearby charges, lowered the first supercell's own state by 0.05 eV at 0, 0.09 eV at −1, 0.55 eV at −2 and 0.08 eV at −3.", "Only its likeliest places and some random ones were calculated, so a lower one may have been missed.", "A guest that takes a host atom's site, and leaves that atom between the others, can count as this defect too, but the search often misses such forms. The values aren't compared with those of the two as separate defects, which may cost less.", "Only the nearest neighbours are listed, so longer bonds may be left out.", "Every value leaves out spin–orbit coupling, which in r²SCAN hardly changes the host's gap. It is strong in the 5d shell of Pt, so any level or spin that involves that shell is less sure.", "The host was relaxed with its symmetry kept. On a coarser k-mesh that both codes took, VASP's gap with the supercell's PAW files differs from our DFT code's in HSE06 by +0.002 eV (+0.4%), and in DD-RSH-CAM by −0.005 eV (−1.4%).", "DD-RSH-CAM's share of exact exchange comes from the electronic permittivity in r²SCAN, and wasn't made self-consistent. Fitted to the screening in the random-phase approximation on r²SCAN's bands, its inverse range is 1.50 Å⁻¹.", "The search can still miss a lower structure. In 91 settled defects of a random sample, twelve further random starting structures at each charge that they held lowered the least energy at some Fermi level by over 0.1 eV in 11, in r²SCAN's first supercell. The median of those falls was 0.4 eV (17% of the gap), and the largest 1.9 eV. Counting unstable charges too, 27 of 424 states fell by over 0.1 eV. This record's search had one more round than was tested there, and how often that still misses a structure wasn't measured.", "At a charge of 0, −1 and −3, the search's last stage replaced its earlier state, for a gain of under 0.5 eV. That earlier state could still be the lower in a larger supercell or a hybrid.", "To scale any error here, 0.1 eV is 19% of this crystal's gap in HSE06. The tests and other runs of ours that the methods' notes cite mostly used earlier builds of the programs."], "on r²SCAN": ["Aligned by the mean electrostatic potential, HSE06's valence-band top lies 0.21 eV below r²SCAN's, and its conduction-band bottom 0.16 eV above r²SCAN's, whose gap is 0.16 eV with the supercell's settings. Unless it is said below, a deep level stays put while those edges move, so its depth changes by that edge's shift.", "With r²SCAN, VASP also relaxed the states that are stable or nearly so in a larger supercell, of 162 atoms whose images lie 13.2 Å apart, and corrected them likewise. That changed their energies by −0.04 eV at 0 and −0.04 eV at −2. In that cell they and the perfect crystal were last relaxed with four k-points in place of one, which by itself changed their energies by up to 0.02 eV. The results include those changes, while the structures are the first cell's. Any other charge takes the change of the nearest one that was repeated. Counting from the valence-band top, the first cell alone gave no level in the gap.", "The defect is neutral at every Fermi level, with no level in the gap. No negative state was found to be stable in the gap (though the crossing (0/−2) lies only 0.01 eV inside the conduction band).", "At a charge of 0, it has 4 Si at 2.18 Å.", "From its element at 0 K, whatever else that would form, it costs 1.04 eV less.", "Where Pt has a partly filled d or f shell, its levels are less sure, since r²SCAN misplaces such a shell.", "With the Fermi level at the valence-band top, the formation energy is 6.88 eV at a charge of +2 and 6.53 eV at +1. By these runs those charges are never stable, and in a larger cell the defect may not keep them.", "At a charge of −3 and −4, where it isn't stable, the last carriers may be the band's own, which only so small a cell holds near the defect.", "The chemical potentials rest on energies at 0 K in r²SCAN, by our DFT code, of the elements, the host and any competing phases, each relaxed within its symmetry and searched for lower magnetic states in small cells. Those phases were picked from lists of known and predicted crystals by earlier calculations and learned potentials' estimates, so one may have been missed. Unmeasured cells that seem to be only the host with a little of the guest weren't counted."], "on HSE06": ["Our DFT code then relaxed the perfect cell and seven of the defect's structures in HSE06, on the same lattice. The perfect cell's atoms hardly moved. The valence-band top and the gap of 0.54 eV are HSE06's by our DFT code for the crystal's own cell, whose atoms were relaxed likewise, but on a k-mesh and with its symmetry kept. That hardly changed the gap.", "At each structure's end our DFT code searched for a lower electronic state, with the net spin free. The atoms were held in that search, so it can miss a state that is lower only once they have moved. For the states that count it found none more than 0.03 eV lower.", "With r²SCAN, VASP also relaxed the states that are stable or nearly so in a larger supercell, of 162 atoms whose images lie 13.2 Å apart, and corrected them likewise. That changed their energies by −0.04 eV at 0 and −0.04 eV at −2. In that cell they and the perfect crystal were last relaxed with four k-points in place of one, which by itself changed their energies by up to 0.02 eV. HSE06 wasn't run in that cell, and its energies at those charges are given the same changes. Any other charge takes the change of the nearest one that was repeated.", "As the Fermi level rises through the gap, the defect's charge seems to go from 0 to −2. (0/−2) isn't settled: at a charge of −1, its hole might trap itself in so polar a crystal, and no distortion that would trap it was calculated. Whatever that state's energy, the charges 0 and −2 cross 0.49 eV above the valence-band top and 0.05 eV below the conduction-band bottom. The charge of 0 may not be stable at all, since the state at a charge of −1 may lie lower. No positive state was found to be stable in the gap.", "Counting from the valence-band top, the study from r²SCAN's energies, in the same gap, has no level in the gap.", "At a charge of 0, it has 4 Si at 2.17 Å. At a charge of −2, it has 4 Si at 2.17 to 2.20 Å.", "The defect's own relaxation in HSE06 gained 0.01 eV at +2, 0.01 eV at +1, 0.01 eV at 0, 0.02 eV at −2, 0.04 eV at −3 and 0.07 eV at −4.", "Where Pt has a partly filled d or f shell, its levels are less sure, since its starting structures and spins come from semilocal functionals, and a hybrid too can misplace such a shell.", "These further numbers aren't settled. A state at a charge of −1 isn't counted, since a carrier is held only weakly or loosely, and a distortion that wasn't calculated might trap it. If it is counted, then by HSE06's own states, at +2, +1, 0, −1, −2, −3 and −4, the metastable (−1/−2) lies 0.17 eV below the conduction-band bottom, and the uncounted state at a charge of −1 misses being stable by 0.12 eV. The energy of so spread an electron depends on the cell. At its one k-point, the perfect crystal's lowest empty level lies 0.42 eV above the conduction-band bottom, and the electron gains up to 0.14 eV by exchange with itself."], "on DD-RSH-CAM": ["Our DFT code then relaxed the perfect cell and seven of the defect's structures in DD-RSH-CAM, on the same lattice. The perfect cell's atoms hardly moved. The valence-band top and the gap of 0.36 eV are DD-RSH-CAM's by our DFT code for the crystal's own cell, whose atoms were relaxed likewise, but on a k-mesh and with its symmetry kept. That hardly changed the gap. DD-RSH-CAM's share of exact exchange falls from 100% at short range to 4% at long range, which is the inverse of the crystal's electronic permittivity, and is half way between at 0.3 Å. Where a band edge is made of d levels whose shell isn't full, DD-RSH-CAM's gap can be far too wide: by 1 to 3 eV in the monoxides from MnO to NiO (Liu et al., 2020, J. Phys.: Condens. Matter 32, 015502). In our tests it is 0.7 eV too wide in TiO₂, whose shell is empty, and in LiCoO₂, whose cobalt has no moment, it is 6.5 eV where HSE06 gives 4.2.", "At each structure's end our DFT code searched for a lower electronic state, with the net spin free. The atoms were held in that search, so it can miss a state that is lower only once they have moved. For the states that count it found none more than 0.03 eV lower.", "With r²SCAN, VASP also relaxed the states that are stable or nearly so in a larger supercell, of 162 atoms whose images lie 13.2 Å apart, and corrected them likewise. That changed their energies by −0.04 eV at 0 and −0.04 eV at −2. In that cell they and the perfect crystal were last relaxed with four k-points in place of one, which by itself changed their energies by up to 0.02 eV. DD-RSH-CAM wasn't run in that cell, and its energies at those charges are given the same changes. Any other charge takes the change of the nearest one that was repeated.", "The defect is neutral at every Fermi level, with no level found in the gap. No positive state was found to be stable in the gap. No negative state was found to be stable in the gap (though the crossing (0/−2) lies only 0.03 eV inside the conduction band).", "Counting from the valence-band top, the study from r²SCAN's energies, in HSE06's gap of 0.5 eV, has no level in the gap.", "At a charge of 0, it has 4 Si at 2.17 Å.", "In DD-RSH-CAM some of the charge is in a band at a charge of +1, so that state is left out.", "The defect's own relaxation in DD-RSH-CAM gained 0.01 eV at +2, 0.01 eV at 0, 0.01 eV at −2, 0.01 eV at −3 and 0.03 eV at −4.", "Where Pt has a partly filled d or f shell, its levels are less sure, since its starting structures and spins come from semilocal functionals, and a hybrid too can misplace such a shell.", "These further numbers aren't settled. A state at a charge of −1 isn't counted, since a carrier is held only weakly or loosely, and a distortion that wasn't calculated might trap it. If it is counted, then by DD-RSH-CAM's own states, at +2, +1, 0, −1, −2, −3 and −4, the uncounted state at a charge of −1 misses being stable by 0.11 eV. The energy of so spread an electron depends on the cell. At its one k-point, the perfect crystal's lowest empty level lies 0.40 eV above the conduction-band bottom, and the electron gains up to 0.08 eV by exchange with itself."]}, "run_times": ["HSE06 single point, with a search for lower states, in our DFT code (72 atoms): 599 s on 8 vCPUs (Intel Xeon).", "HSE06 relaxation, with a search for lower states, in our DFT code, 8 runs (72 to 73 atoms): 132 to 1,222 s each on 8 vCPUs (AMD EPYC, Intel Xeon).", "HSE06 band edges of the host in our DFT code, 2 runs (9 atoms): 13 s each on 16 vCPUs (AMD EPYC, Intel Xeon).", "HSE06 relaxation of the host's own cell in our DFT code (9 atoms): 14 s on 8 vCPUs (AMD EPYC).", "DD-RSH-CAM single point, with a search for lower states, in our DFT code (72 atoms): 350 s on 8 vCPUs (Intel Xeon).", "DD-RSH-CAM relaxation, with a search for lower states, in our DFT code, 8 runs (72 to 73 atoms): 276 to 1,258 s each on 8 vCPUs (AMD EPYC, Intel Xeon).", "DD-RSH-CAM band edges of the host in our DFT code, 2 runs (9 atoms): 18 to 73 s each on 16 vCPUs (Intel Xeon).", "DD-RSH-CAM relaxation of the host's own cell in our DFT code (9 atoms): 30 s on 8 vCPUs (Intel Xeon).", "HSE06 single point of a reference in our DFT code (1 atoms): 9 s on 8 vCPUs (AMD EPYC).", "r²SCAN single point, with a search for lower states, in our DFT code, 2 runs (72 to 73 atoms): 80 to 154 s each on 8 vCPUs (Intel Xeon).", "r²SCAN single point of a reference in our DFT code (1 atoms): 3 s on 8 vCPUs (AMD EPYC)."]}